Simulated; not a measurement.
{"formula": "MnScInF6", "space_group": "P312", "property": "magnetic ordering temperature, exchange couplings and magnons", "method": {"name": "r²SCAN+U (U = 1.7 eV on Mn) fit to collinear orders' energies, with a classical Monte Carlo", "program": "The DFT code and UppASD 6.0.2", "known_error": "On oxides and fluorides with a U it was mostly too low, and came within a quarter of the measured ordering temperature for 7 of 9 in our first test but only 1 of 11 in a second, where it gave 0.1 to 2 times the measured one, and it was far too high for a ferromagnetic iodide."}, "notes": ["These values belong to the calculated collinear order, which may well not be the real one, and another order would have others.", "The couplings are from the energies of collinear orders, with the relaxed crystal held. 14 runs were made, in cells of up to 36 atoms. The k-meshes have 16 to 36 points.", "The model leaves out anisotropy, which can hold a collinear order against a small gain.", "The Curie–Weiss temperature is much rougher than an ordering temperature, and can have the wrong sign where couplings compete.", "A coupling's neighbours are the number of such pairs that an atom of its first site has, on average.", "With the same couplings, quantum spins S would have mean-field and Curie–Weiss temperatures (S + 1)/S times as large as these classical ones.", "With a U the couplings and magnons may still be too strong. Classical spins order too low, which can hide that in the temperature.", "The remaining notes are on the crystal's structure and ground state.", "In our tests on five chlorides and bromides, the gap in r²SCAN with a U was up to 1.5 eV too narrow. We have tested no fluoride, whose gap may be several eV too narrow.", "r²SCAN+U can choose the wrong magnetic order, or give one to a crystal that really has none."], "caution": "Some of these results are doubtful; see the notes after them.", "structure": {"cell": {"a": 5.631, "c": 5.71}, "sites": [["Mn", "1a", 0, 0, 0], ["Sc", "1c", "1/3", "2/3", 0], ["In", "1f", "2/3", "1/3", 0.5], ["F", "6l", 0.0556, 0.3468, 0.1943]], "relaxed_in": "r²SCAN+U (U = 1.7 eV on Mn)", "starting_structure": "a calculated one from the Alexandria database"}, "values": {"curie_temperature_K": null, "mean_field_temperature_K": null, "curie_weiss_temperature_K": 0.35, "model_keeps_the_order": false, "magnon_bandwidth_meV": null, "mean_spins_with_what_they_induce_μB": {"Mn": 5.0}, "chief_couplings": [{"pair": "Mn–Mn", "distance_Å": 5.63, "neighbours": 6, "J_meV": 0.02}, {"pair": "Mn–Mn", "distance_Å": 5.71, "neighbours": 2, "J_meV": -0.02}, {"pair": "Mn–Mn", "distance_Å": 8.02, "neighbours": 12, "J_meV": 0.0}]}, "ground_state": {"method": "r²SCAN+U", "program": "dft", "energy_above_hull_meV_per_atom": 69, "magnetic_order": "ferromagnetic", "kind_of_order_is_decided_in_this_method": false}, "notes_on_the_results": {"notes": ["They are fitted to E = −Σ J e·e over pairs of unit vectors, so a positive J favours parallel spins. There are 4 couplings, out to 8.0 Å, which take in those of longer bonds. The fit misses the energies by 0.00 meV per spin, where those energies span 0.13 meV per spin.", "All of one atom's couplings add up to: Mn +0.09 meV.", "Cooled in UppASD, the model ends in another collinear order, 0.04 meV per spin below this order. That gain is 45.3% of the cooled state's energy. In that state the Mn–Mn pairs at 5.71 Å that are parallel in this order have a mean cosine of −1.00, and the Mn–Mn pairs at 8.02 Å that are parallel in this order have a mean cosine of −1.00.", "In a classical Monte Carlo (UppASD) the cooled state orders at 0.47 K, against 0.64 K in mean field. Since that state isn't the collinear order that was calculated, neither of its temperatures is given as a value.", "The remaining notes are on the crystal's structure and ground state.", "The magnetic order is undecided, since the lowest states are too close to rank with confidence.", "The gap depends on the order: in r²SCAN+U and on the same k-points, another state, with opposed spins and no net moment, has a gap that is 0.26 eV wider."]}, "run_times": {"this_property": ["r²SCAN+U single point, 6 runs (18 atoms, spin-polarised): from 16 s (32 k-points) to 33 s (36 k-points) on 4 vCPUs (AMD EPYC), summing to 2.4 min.", "r²SCAN+U single point, 8 runs (36 atoms, 16 k-points, spin-polarised): 17 to 23 s each on 16 vCPUs (AMD EPYC), summing to 2.6 min.", "UppASD, classical Heisenberg Monte Carlo temperature scan with the model's ground state (1 spin and 10 couplings per cell, supercells of some thousands of spins): 22 s on 16 vCPUs (Intel Xeon).", "Together these used 57 vCPU-minutes."]}}